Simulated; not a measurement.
{"formula": "Rb3BAsP", "space_group": "Cc", "property": "spin–orbit splittings at the band edges", "method": {"name": "r²SCAN with spin–orbit coupling", "program": "dft", "known_error": "In our tests on 11 semiconductors with no atom heavier than tellurium, r²SCAN's split-off energies were typically 5% under the measured ones (in Carrier and Wei, arXiv:cond-mat/0403409), while its gaps are usually too narrow, and its spin splittings have had only one test against measurement (Sakano et al., arXiv:1205.3005)."}, "notes": ["The bands, and so the gap, were made self-consistent with spin–orbit coupling, with no atom moved.", "Coordinates of k are in the reciprocal axes of the conventional cell.", "The remaining notes are on the crystal's structure and ground state.", "The gap in r²SCAN+rVV10 is typically 20 to 30% too narrow, by our tests."], "values": {"r²SCAN_gap_without_the_coupling_eV": 2.02, "r²SCAN_gap_with_the_coupling_eV": 1.99, "valence_top_at": "zone-boundary point k = (0, 1, 0)", "conduction_bottom_at": "Γ", "valence_spin_splitting_meV": 0, "valence_spin_splitting_coefficient_α_eV_Å": "under 0.05", "conduction_spin_splitting_meV": 0, "conduction_spin_splitting_coefficient_α_eV_Å": "under 0.05"}, "structure": {"cell": {"a": 9.588, "b": 9.258, "c": 9.513, "beta": 111.01}, "sites": [["Rb", "4a", 0, 0.0511, 0], ["Rb", "4a", 0.0873, 0.4477, 0.033], ["Rb", "4a", 0.2934, 0.1527, 0.7688], ["B", "4a", 0.2994, 0.217, 0.2625], ["As", "4a", 0.1719, 0.2195, 0.3729], ["P", "4a", 0.4201, 0.2208, 0.1598]], "relaxed_in": "r²SCAN+rVV10", "starting_structure": "a guess, made by putting other elements into another crystal's structure, and relaxing or resizing it with learned potentials"}, "ground_state": {"method": "r²SCAN+rVV10", "program": "dft", "energy_above_hull_meV_per_atom": 0, "magnetic_order": "none"}, "notes_on_the_results": {"notes": ["Without the coupling, neither edge is a threefold level that lies clear of the other bands, so no split-off energy is given.", "Spins at the valence edge: the band's two branches lie within 1 meV of each other. Near the zone-boundary point k = (0, 1, 0) they have no splitting that is linear in k, or one with a coefficient under 0.05 eV Å. The fit gives about 0.027, which is too small to be resolved here.", "Spins at the conduction edge: the band's two branches lie within 1 meV of each other. Near Γ they have no splitting that is linear in k, or one with a coefficient under 0.05 eV Å. The fit gives about 0.005, which is too small to be resolved here."]}, "run_times": {"this_property": ["r²SCAN single point, 2 runs (12 atoms): 17 s (30 k-points) and 34 s (96 k-points) on 4 vCPUs (Intel Xeon).", "r²SCAN single point with band energies (12 atoms, 30 k-points, bands at 72 k-points): 22 s on 16 vCPUs (Intel Xeon).", "r²SCAN single point with band energies, 2 runs (12 atoms, 30 k-points): 28 s (bands at 15 k-points) and 37 s (bands at 30 k-points) on 4 vCPUs (Intel Xeon).", "r²SCAN+SOC single point with band energies (12 atoms, 30 k-points, with a search for the band edges over many further k-points): 84 s on 16 vCPUs (Intel Xeon).", "Together these used 36 vCPU-minutes."]}}